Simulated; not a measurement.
{"formula": "Rb2KAsO4", "space_group": "I-42m", "property": "band gap", "method": {"name": "HSE06, without phonons or spin–orbit coupling, but for the values that name the coupling", "program": "dft", "known_error": "In our tests on crystals other than halides to which it gave 4 to 6 eV, HSE06 missed 14 measured band gaps by 0.4 eV on average, nearly always too narrow, and 28 edges of absorption by as much, either way."}, "notes": ["Coordinates of k are in the reciprocal axes of the conventional cell."], "values": {"band_gap_eV": 4.78, "gap_type": "indirect", "valence_top_at": "zone-boundary point k = (0.5, 0.5, 0)", "conduction_bottom_at": "Γ", "least_direct_gap_eV": 5.0, "least_direct_gap_at": "Γ", "band_gap_with_spin_orbit_eV": 4.78}, "structure": {"cell": {"a": 6.866, "c": 6.98}, "sites": [["Rb", "4d", 0, 0.5, 0.25], ["K", "2a", 0, 0, 0], ["As", "2b", 0, 0, 0.5], ["O", "8i", 0.1426, 0.1426, 0.3582]], "relaxed_in": "r²SCAN", "starting_structure": "a calculated one from the Open Quantum Materials Database"}, "ground_state": {"method": "r²SCAN", "program": "dft", "energy_above_hull_meV_per_atom": 86, "band_gap_eV": 3.75, "magnetic_order": "none"}, "notes_on_the_results": {"notes": ["Spin–orbit coupling doesn't change the gap in r²SCAN on this structure, and so is taken not to change HSE06's."]}, "run_times": {"this_property": ["HSE06 single point with band energies (8 atoms, 32 k-points, bands at 1 k-point): 28 s on 16 vCPUs (Intel Xeon).", "r²SCAN+SOC single point with band energies (8 atoms, 4×4×4 k-mesh, with a search for the band edges over many further k-points): 16 s on 16 vCPUs (Intel Xeon).", "Together these used 12 vCPU-minutes.", "Of these, the runs added for a study of the band edges with spin–orbit coupling (methods run: r²SCAN+SOC) used 4.3 vCPU-minutes.", "A calculation may also rest on runs that weren't added for it."]}}